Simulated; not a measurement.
{"formula": "WSe2", "space_group": "P6_3/mmc", "property": "point defect", "of": {"defect": "C on W's site"}, "method": {"name": "DD-RSH-CAM supercell at one k-point, with the atoms relaxed from where r²SCAN+rVV10 left them after a search in PBEsol, and corrected for its size", "program": "VASP 6.6.1, with our DFT code for the band gap and the permittivities, and pydefect 0.10.1 for the correction", "known_error": "This sort of defect wasn't checked systematically, but donors' levels deeper than 0.1 eV were 0.4 eV from measured ones on average, and anion vacancies' 0.2 eV; those tests had no relaxation in the hybrid. This method failed a later check on impurities of many sorts, though it would have passed without the cases in Ge. It missed 6 of 24 measured levels, and we allowed at most a fifth. With each missed one put at a band edge, it was off by 19% of the gap on average, and a guess of mid-gap by 28%. That leaves out 82 more, which it hadn't settled or hadn't been run for. Of the 17 in hosts other than Ge it missed 3, and was off by 14%, against that guess's 25%."}, "notes": ["Charges from +2 to −4 were calculated, in a supercell of 54 atoms whose images lie 9.9 Å apart. There, at one mean-value k-point, away from Γ, VASP relaxed 33 defect structures with PBEsol, and then, with r²SCAN+rVV10, the best at each charge that the defect held. A relaxation stops, often at its first step in the second functional, once it is predicted to gain under 4 meV more in the first or 8 meV in the second, and that gain is counted. One that runs out of steps may have up to 50 meV left. The size correction (after Kumagai and Oba) uses a static permittivity of 6.4 to 14.6 by axis.", "An electron that might trap itself beside it wasn't sought. Only the nearest neighbours are listed, so longer bonds may be left out.", "The remaining notes are on the crystal's structure and ground state.", "The gap in r²SCAN+rVV10 is typically 20 to 30% too narrow, by our tests."], "caution": "Some of these results are doubtful; see the notes after them.", "structure": {"cell": {"a": 3.3, "c": 13.149}, "sites": [["W", "2c", "1/3", "2/3", 0.25], ["Se", "4f", "1/3", "2/3", 0.6233]], "relaxed_in": "r²SCAN+rVV10", "starting_structure": "a measured one from the Crystallography Open Database"}, "values": {"stable_charges": null, "transition_levels": null}, "ground_state": {"method": "r²SCAN+rVV10", "program": "our DFT code", "energy_above_hull_meV_per_atom": 0, "magnetic_order": "none"}, "notes_on_the_results": {"notes": ["The defect's levels aren't settled, since not every starting structure settled in the search for a distortion that traps a hole there. What follows is what came out all the same, and none of it is settled.", "VASP then relaxed the perfect cell and seven of the defect's structures in DD-RSH-CAM, on the same lattice but without dispersion forces. The perfect cell's atoms moved by up to 0.03 Å, which gained 0.22 eV, and the defect's structures were given the same moves beforehand. The valence-band top is the perfect cell's highest level, moved by r²SCAN's step from its k-point to the true top. The gap of 1.52 eV is DD-RSH-CAM's by our DFT code on r²SCAN's structure, plus the 0.02 eV by which relaxing widened it at the cell's k-point. These values leave out spin–orbit coupling, which narrows the ground state's gap by 0.08 eV. DD-RSH-CAM's share of exact exchange falls from 100% at short range to 8% at long range, which is the inverse of the crystal's electronic permittivity, and is half way between at 0.4 Å. Where a band edge is made of d levels whose shell isn't full, DD-RSH-CAM's gap can be far too wide: by 1 to 3 eV in the monoxides from MnO to NiO (Liu et al., 2020, J. Phys.: Condens. Matter 32, 015502). In our tests it is 0.7 eV too wide in TiO₂, whose shell is empty, and in LiCoO₂, whose cobalt has no moment, it is 6.5 eV where HSE06 gives 4.2.", "As the Fermi level rises through the gap, the defect's charge goes from +1 to −1, then −2. (+1/−1) lies 0.52 eV above the valence-band top and 0.99 eV below the conduction-band bottom. It takes more than one electron at once, but there the charge 0 lies 0.00 eV higher, so near that a negative U isn't shown. (−1/−2) lies 1.15 eV above the valence-band top and 0.36 eV below the conduction-band bottom.", "Counting from the valence-band top, the study from r²SCAN+rVV10's energies, in HSE06's gap of 1.5 eV, has (+1/0) at 0.35 eV; (0/−1) at 0.49 eV; (−1/−2) at 1.04 eV. That puts (+1/0) 1.15 eV, (0/−1) 1.01 eV and (−1/−2) 0.46 eV below HSE06's conduction-band bottom.", "At a charge of −1, with one unpaired electron and 50% of the atoms' spin on one W, it has 2 Se at 1.96 Å and 2 W at 2.14 to 2.27 Å, where W had 6 Se at 2.51 Å (of which 4 Se are now 2.72 to 3.84 Å away), and lies 1.5 Å off the site. At a charge of +1, with one unpaired electron and 58% of the atoms' spin on two W, it has 3 Se at 1.93 to 1.96 Å and 1 W at 2.22 Å, where W had 6 Se at 2.51 Å (of which 3 Se are now 2.96 to 3.84 Å away), and lies 1.2 Å off the site, and one Se atom has moved 0.7 Å towards the defect's site. At a charge of −2, it has 2 Se at 1.95 Å and 2 W at 2.13 to 2.27 Å, where W had 6 Se at 2.51 Å (of which 4 Se are now 2.74 to 3.80 Å away), and lies 1.5 Å off the site.", "At a charge of +2 it can rearrange, but the best such structure that was found misses being stable by 0.31 eV where it comes nearest: it has 4 Se at 1.99 to 2.02 Å, where W had 6 Se at 2.51 Å (of which 2 Se are now 3.34 to 3.39 Å away), and lies 0.9 Å off the site, and one Se atom has moved 1.0 Å towards the defect's site.", "The defect's own relaxation in DD-RSH-CAM gained 0.01 eV at +2, 0.05 eV at +1, 0.02 eV at 0, 0.01 eV at −1, 0.01 eV at −2, 0.01 eV at −3 and 0.02 eV at −4.", "At a charge of +1 the defect can capture an electron from the conduction-band bottom, which frees 0.99 eV. Its luminescence isn't settled, since with the atoms held the charge of 0 came out below its relaxed state, so these numbers are only for information. The relaxation is −0.30 eV within the cell, and −0.30 eV with the correction for its size, which would put the emission's peak at 1.29 eV. This capture is at the level (+1/0), 0.52 eV above the valence-band top and 0.99 eV below the conduction-band bottom. That isn't among the levels above, since the state at a charge of 0 misses being stable by 0.00 eV where it comes nearest. In that state, it has 4 Se at 1.97 to 2.69 Å and 2 W at 2.15 to 2.28 Å, where W had 6 Se at 2.51 Å (of which 2 Se are now 3.80 Å away), and lies 1.5 Å off the site.", "Not every starting structure settled in the search for a distortion that traps a hole at a charge of 0, so a lower state at a charge of +1 may have been missed.", "No functional gave this defect settled charges or levels, so there are none to compare.", "Across a series of dopants on W's site in this crystal, r²SCAN+rVV10, HSE06 and DD-RSH-CAM mostly agree on the trend of the levels that all three give as values. Among 15 dopants, 109 pairs of those levels have the same charges and lie at least 5% of the gap apart in some functional, and all three put 108 of these pairs in the same order. That leaves out any level that one of them doesn't settle, on which they may agree less. On whether a dopant can turn positive, negative, both or neither anywhere in the gap, they agree for 13 of the 15 whose stable charges all three give."]}, "run_times": {"this_property": ["Our DFT code, r²SCAN DFPT permittivity and Born charges with their ground state (6 atoms, 128 k-points, further k-points of its own for the field's response): 41 s on 4 vCPUs (Intel Xeon).", "Our DFT code, RPA@r²SCAN dielectric matrix at one q-point with its ground state (6 atoms, 9 k-points, 1,113 empty bands, 150 eV screening cutoff): 21 s on 16 vCPUs (Intel Xeon).", "Our DFT code, DD-RSH-CAM single point (6 atoms, 128 k-points): 33 s on 16 vCPUs (Intel Xeon).", "Our DFT code, DD-RSH-CAM's screened stand-in single point with band energies (6 atoms, 128 k-points, bands at 3 k-points): 23 s on 16 vCPUs (AMD EPYC).", "Our DFT code, r²SCAN single point, 2 runs (6 atoms): 4 s (363 k-points) and 6 s (98 k-points) on 4 vCPUs.", "Our DFT code, r²SCAN single point with band energies, 3 runs (6 atoms): from 4 s (98 k-points, bands at 27 k-points) to 15 s (243 k-points, bands at 4 k-points) on 4 vCPUs, summing to 28 s.", "Our DFT code, HSE06 single point with band energies (6 atoms, 128 k-points, bands at 3 k-points): 21 s on 16 vCPUs (AMD EPYC).", "Our DFT code, r²SCAN DFPT Γ-point phonons, permittivity and Born charges with their ground state (6 atoms, 128 k-points, further k-points of its own for the field's response): 44 s on 4 vCPUs (AMD EPYC 9R45).", "pydefect, finite-size charge corrections, 48 runs: 2 to 4 s each on 4 vCPUs, summing to 2.0 min.", "Its runs, timed or not, include those on the perfect crystal, and the semilocal search for the defect's structures."]}}